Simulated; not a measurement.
{"formula": "Nb3SIBr3Cl3", "space_group": "P3m1", "property": "relaxed structure and formation energy", "method": {"name": "r²SCAN+rVV10", "program": "dft", "known_error": "On layered crystals in our tests, it missed measured formation enthalpies by 0.08 eV per atom and volumes by 1.9% on average. Its competing phases and elements may have used any of our builds. Put on one zero, their energies agreed within 0.13 meV per atom in nine of ten, but about one magnetic run in fifty ended in another state."}, "notes": ["A learned potential took the relaxation's first steps, and DFT finished it. No distortion of lower symmetry was looked for, except any that an order of spins or orbitals brings, so the crystal may be unstable against one.", "The values with spin–orbit coupling rest on a further run, with no atom moved. All the others leave it out.", "The hull is built from a list of measured and predicted phases of these elements, in the same method. Most of those were relaxed by a learned potential and then loosely by DFT, which in a few left the potential's cell as it was.", "In our tests the cohesive energies of 22 transition metals missed by 0.4 eV per atom on average, and a compound carries its elements' errors in proportion.", "Our list of phases has no other structure of this formula, so none was compared."], "caution": "Some of these results are doubtful; see the notes after them.", "values": {"formation_energy_eV_per_atom": -1.339, "energy_above_hull_meV_per_atom": 0, "cohesive_energy_eV_per_atom": 4.36, "band_gap_eV": 1.01, "gap_is_direct": true, "least_direct_gap_eV": 1.01, "density_g_per_cm3": 4.73, "volume_Å3_per_atom": 25.02, "magnetic_order": "none", "formation_energy_with_spin_orbit_eV_per_atom": -1.336, "band_gap_with_spin_orbit_eV": 1.0, "least_direct_gap_with_spin_orbit_eV": 1.0, "dimensions_of_bonding": 2, "is_polar": true, "nearest_neighbours_Å": {"Nb–S": 2.4, "Nb–Cl": 2.42, "Nb–Br": 2.7, "Nb–I": 2.97}, "neighbours": {"Nb": "1 S at 2.40 Å, 2 Cl at 2.42 Å, 2 Br at 2.70 Å, 2 Nb at 2.84 Å and 1 I at 2.97 Å [NbSCl₂Br₂I octahedron, angles 81 to 107°]", "S": "3 Nb at 2.40 Å", "I": "3 Nb at 2.97 Å", "Br": "2 Nb at 2.70 Å (105° apart)", "Cl": "2 Nb at 2.42 Å (72° apart)"}, "lowest_mixture_of_other_formulas": [{"formula": "Nb3SBr7", "space_group": "P3m1", "share_of_atoms": 0.429, "formation_energy_eV_per_atom": -1.196, "structure_is_from": "the Materials Project"}, {"formula": "Nb3SCl7", "space_group": "P3m1", "share_of_atoms": 0.429, "formation_energy_eV_per_atom": -1.661, "structure_is_by_analogy": true}, {"formula": "Nb3SI7", "space_group": "P6_3mc", "share_of_atoms": 0.143, "formation_energy_eV_per_atom": -0.774, "structure_is_by_analogy": true}], "energy_above_that_mixture_meV_per_atom": -5}, "structure": {"cell": {"a": 7.111, "c": 6.285}, "sites": [["Nb", "3d", 0.133, 0.867, 0], ["S", "1a", 0, 0, 0.2793], ["I", "1b", "1/3", "2/3", 0.738], ["Br", "3d", 0.5026, 0.4974, 0.2249], ["Cl", "3d", 0.8373, 0.1627, 0.7525]], "relaxed_in": "r²SCAN+rVV10", "before_relaxation": {"source": "a calculated one from the Open Quantum Materials Database", "space_group": "P3m1", "cell": {"a": 7.182, "c": 6.628}, "sites": [["Nb", "3d", 0.1333, 0.8667, 0], ["S", "1a", 0, 0, 0.2657], ["I", "1b", "1/3", "2/3", 0.7514], ["Br", "3d", 0.5017, 0.4983, 0.2138], ["Cl", "3d", 0.8391, 0.1609, 0.7623]]}}, "notes_on_the_results": {"notes": ["Through its 1 S, 1 I, 2 Br and 2 Cl, Nb shares edges with 4 Nb.", "The strongest bonds, judged by their lengths, form layers, and the shortest contact between those is S–Cl at 3.59 Å.", "The formation energy is relative to bcc Nb, orthorhombic S₈, solid I₂, solid Br₂ and Cl₂ molecules.", "No lower state came from starting with parallel or opposed spins.", "The band gap is direct, at M.", "At its size, the gap in r²SCAN+rVV10 is typically 20 to 40% too narrow, by our tests, and can be under half the real one."]}, "run_times": {"relaxation_and_ground_state": ["The learned potential PET-MAD, first guess at the structure, which DFT may not use (11 atoms): 15 s on 4 vCPUs (Intel Xeon).", "r²SCAN+rVV10 single point, 4 runs (11 atoms): from 8 s (36 k-points, light settings) to 20 s (36 k-points, spin-polarised, light settings) on 4 vCPUs, summing to 56 s.", "r²SCAN+rVV10 relaxation, 2 runs (11 atoms): 6 s (162 k-points, 2 steps) and 14 s (80 k-points, 8 steps) on 16 vCPUs (AMD EPYC).", "r²SCAN+rVV10 single point with band energies (11 atoms, 48 k-points, bands at 56 k-points): 7 s on 16 vCPUs (AMD EPYC).", "r²SCAN+rVV10 single point with band energies, 2 runs (11 atoms, 48 k-points): 17 s (bands at 19 k-points) and 18 s (bands at 30 k-points) on 4 vCPUs (Intel Xeon).", "r²SCAN+rVV10+SOC single point with band energies (11 atoms, 36 k-points, bands at 10 k-points): 10 s on 16 vCPUs (AMD EPYC).", "Together these used 17 vCPU-minutes."]}}